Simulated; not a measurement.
{"formula": "Sr5CaSb4", "space_group": "C2/m", "property": "dielectric response", "method": {"name": "r²SCAN perturbation theory for the field, and r²SCAN+rVV10 finite displacements for the vibrations, at 0 K", "program": "dft", "known_error": "In our tests against measurements, in r²SCAN, electronic permittivities of main-group and closed-shell compounds were typically 4% too high (65 crystals)."}, "notes": ["The indices and the reflectance, at normal incidence, hold well below the gap and above the vibrations, and the polarisability is by Clausius and Mossotti's relation. A single permittivity is a mean over directions, and the single index and the reflectance follow from the mean electronic permittivity. The principal indices are listed lowest first, and the birefringence is their spread.", "Tensors have x along a and y in the plane of a and b, and a Born tensor is that of the atom at its site's listed position, with a row for each direction of the field. An element's sites are numbered in the structure's order.", "The listed frequencies are harmonic, at Γ and transverse, with each degenerate set given once, and a negative one is imaginary. Stability away from Γ wasn't calculated.", "The values leave out spin–orbit coupling."], "caution": "Some of these results are doubtful; see the notes after them.", "structure": {"cell": {"a": 17.599, "b": 5.272, "c": 8.155, "beta": 91.76}, "sites": [["Sr", "2a", 0, 0, 0], ["Sr", "4i", 0.3386, 0, -0.0079], ["Sr", "4i", 0.3429, 0, 0.5171], ["Ca", "2c", 0, 0, 0.5], ["Sb", "4i", 0.1892, 0, 0.2478], ["Sb", "4i", 0.4807, 0, 0.2565]], "relaxed_in": "r²SCAN+rVV10", "starting_structure": "a calculated one from the Alexandria database"}, "values": {"static_permittivity": null, "electronic_permittivity": 8.64, "ionic_permittivity": null, "refractive_index": 2.94, "principal_refractive_indices": [2.836, 2.838, 3.135], "birefringence": 0.299, "reflectance_below_the_gap": 0.242, "electronic_polarisability_Å3_per_formula_unit": 64.8, "static_permittivity_tensor": null, "electronic_permittivity_tensor": [[8.05, 0, -0.06], [0, 8.05, 0], [-0.06, 0, 9.83]], "born_charges_e": [{"site": "Sr1", "mean": 2.47, "tensor": [[1.49, 0, 0.48], [0, 3.19, 0], [0.55, 0, 2.71]]}, {"site": "Sr2", "mean": 1.98, "tensor": [[2.19, 0, -0.45], [0, 1.56, 0], [-0.39, 0, 2.19]]}, {"site": "Sr3", "mean": 1.97, "tensor": [[2.2, 0, 0.48], [0, 1.52, 0], [0.38, 0, 2.2]]}, {"site": "Ca", "mean": 2.44, "tensor": [[1.52, 0, -0.6], [0, 3.29, 0], [-0.63, 0, 2.51]]}, {"site": "Sb1", "mean": -3.05, "tensor": [[-3.09, 0, 0.07], [0, -2.94, 0], [0.05, 0, -3.12]]}, {"site": "Sb2", "mean": -3.36, "tensor": [[-2.81, 0, -0.04], [0, -3.38, 0], [0, 0, -3.88]]}], "infrared_active_frequencies_cm-1": [-40, 71, 72, 76, 88, 91, 97, 108, 120, 123, 133, 138, 146, 153, 170], "permittivity_that_each_adds": null, "other_optical_frequencies_cm-1": [63, 67, 69, 77, 79, 88, 112, 112, 118, 142, 144, 151], "highest_polar_longitudinal_frequency_cm-1": 179}, "ground_state": {"method": "r²SCAN+rVV10", "program": "dft", "energy_above_hull_meV_per_atom": 94, "magnetic_order": "none"}, "notes_on_the_results": {"notes": ["The least direct gap is only 0.42 eV in r²SCAN+rVV10, whose gaps are usually too narrow, so the electronic permittivity and the figures that grow with it may be too large. In our tests r²SCAN's ε∞ was 7% above measurement in GaAs, but 29% in Cu₂O, whose band edge has d states.", "The static permittivity is too unsure to count as a result. A vibration at Γ is imaginary, at 40i cm⁻¹, so in r²SCAN+rVV10 the crystal would distort, unless zero-point motion or heat holds it. The ions' response holds only at a minimum. Moving the atoms along the vibration at 40i cm⁻¹ would lower the space group to Cm. From the electrons and the real vibrations alone, the static permittivity would be 14.3 along b, and from 18.2 to 20.7 in the plane of a and c, with a mean of 17.7. That leaves out a polar vibration that came out imaginary or at zero, so a real crystal's value may be far higher for a field along that vibration's dipole.", "The lowest optical vibration's kinetic energy is 56% Sr, 24% Ca and 19% Sb, and the highest one's 54% Sr and 44% Ca.", "By site, the lowest vibration's kinetic energy is 26% Sr1, 24% Ca, 16% Sr3, 14% Sr2 and 10% Sb1.", "With so narrow a gap the electronic permittivity can be far off.", "The structure's symmetry forbids piezoelectricity.", "The remaining notes are on the crystal's structure and ground state.", "In r²SCAN+rVV10, a gap as narrow as this crystal's is often half the real one, or less."]}, "run_times": {"this_property": ["r²SCAN+rVV10 finite-difference Γ-point phonons with their ground state (10 atoms, 135 k-points): 17 min on 16 vCPUs (Intel Xeon).", "r²SCAN DFPT permittivity and Born charges with their ground state (10 atoms, 135 k-points, further k-points of its own for the field's response): 5.4 min on 16 vCPUs (Intel Xeon).", "Together these used 6.0 vCPU-hours."]}}